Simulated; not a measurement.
{"formula": "Mg6SnO8", "space_group": "Fm-3m", "property": "point defect", "of": {"defect": "Co on Sn's site"}, "method": {"name": "r²SCAN supercell at one k-point, searched from several starting structures in PBEsol, corrected for its size, and set against HSE06's band edges", "program": "VASP 6.6.1, with our DFT code for the band edges and the permittivity, and pydefect 0.10.1 for the correction", "known_error": "Twenty-nine levels of Ti to Cu, nearly all in tetrahedral semiconductors, were 0.2 eV from measured ones on average, but both in gaps of over 3.5 eV were 0.8 too high; formation energies were 0.5 eV off for Schottky and Frenkel pairs, nearly all in halides, and a like calculation of neutral oxygen vacancies was 0.8 eV off."}, "notes": ["The remaining notes are on the crystal's structure and ground state.", "The gap in r²SCAN is typically 20 to 30% too narrow, by our tests."], "caution": "Some of these results are doubtful; see the notes after them.", "structure": {"cell": {"a": 8.537}, "sites": [["Mg", "24d", 0, 0.25, 0.25], ["Sn", "4a", 0, 0, 0], ["O", "8c", 0.25, 0.25, 0.25], ["O", "24e", 0.2391, 0, 0]], "relaxed_in": "r²SCAN", "starting_structure": "a guess, made by putting other elements into a known structure and scaling its cell"}, "values": {"host_band_gap_eV": 5.57, "stable_charges": [1, 0, -1, -2], "transition_levels": [{"charges": "+1/0", "above_valence_band_eV": 0.96, "below_conduction_band_eV": 4.61}, {"charges": "0/-1", "above_valence_band_eV": 2.56, "below_conduction_band_eV": 3.01}, {"charges": "-1/-2", "above_valence_band_eV": 5.27, "below_conduction_band_eV": 0.3}], "formation_energy_with_fermi_level_at_valence_band_top_eV": {"+1": -1.53, "0": -0.57, "-1": 2.0, "-2": 7.26}, "formation_energy_with_fermi_level_in_mid_gap_eV": -0.79, "growth_for_these_energies": {"favours_the_defect": "most", "chemical_potentials_from_elements_at_0_K_eV": {"Co": -1.81, "Sn": -3.48}, "in_equilibrium_with": ["the phases into which the crystal would decompose, in its place", "O₂ gas at 1000 K and 1 bar", "solid MgO from the Materials Project", "solid Mg₂SnO₄ from Alexandria", "solid MgCo₂O₄ from the Materials Project"]}, "unpaired_electrons": {"+1": 2, "0": 1, "-1": 0, "-2": 3}, "capture_of_a_carrier": {"charge_before": 0, "captures": "electron", "zero_phonon_line_eV": 3.01, "relaxation_energy_eV": 0.87, "mean_phonon_energy_meV": 75, "huang_rhys_factor": 11.6, "classical_barrier_to_nonradiative_capture_eV": 1.31, "emission_peak_if_radiative_eV": 2.14, "emission_width_at_300_K_eV": 0.64}}, "ground_state": {"method": "r²SCAN", "program": "our DFT code", "energy_above_hull_meV_per_atom": 64, "magnetic_order": "none"}, "notes_on_the_results": {"notes": ["The perfect crystal gains by a distortion that a defect or a carrier set off in another calculation, so it is probably unstable at 0 K, and these numbers are for the undistorted form.", "Its formation energy is below zero at every Fermi level, so either the crystal takes up this defect in bulk, or a competing phase that would limit it isn't listed.", "Charges from +3 to −3 were calculated, in a supercell of 90 atoms whose images lie 10.5 Å apart. There, at one mean-value k-point, away from Γ, VASP relaxed 34 defect structures with PBEsol, and then, with r²SCAN, the best at each charge that the defect held. A relaxation stops, often at its first step in the second functional, once it is predicted to gain under 4 meV more in the first or 8 meV in the second, and that gain is counted. One that runs out of steps may have up to 50 meV left. The size correction (after Kumagai and Oba) uses a static permittivity of 9.7.", "Aligned by the mean electrostatic potential, HSE06's valence-band top lies 0.78 eV below r²SCAN's, and its conduction-band bottom 0.13 eV above r²SCAN's, whose gap is 4.66 eV with the supercell's settings. These values leave out spin–orbit coupling, which hardly changes the ground state's gap. Unless it is said below, a deep level stays put while those edges move, so its depth changes by that edge's shift.", "At a charge of −1, it has 6 O at 1.95 Å, where Sn had 6 O at 2.04 Å. At a charge of −2, with three unpaired electrons and 88% of the atoms' spin on one Co, it has 6 O at 2.09 Å, where Sn had 6 O at 2.04 Å. At a charge of 0, with one unpaired electron and 92% of the atoms' spin on one Co, it has 6 O at 1.90 Å, where Sn had 6 O at 2.04 Å. At a charge of +1, with two unpaired electrons and 83% of the atoms' spin on one Co, it has 6 O at 1.87 Å, where Sn had 6 O at 2.04 Å.", "These energies put the crystal 64 meV per atom above its competing phases of other formulas, so it is taken as level with them, which narrows the chemical potentials' range or fixes them.", "At a charge of 0 the defect can capture an electron from the conduction-band bottom, which frees 3.01 eV. The atoms then move, by 0.9 amu^½ Å in mass-weighted distance, and give 0.87 eV to phonons, so the emission peaks at 2.14 eV. Of that relaxation, 0.46 eV is the correction for the cell's size, mostly for the ions' polarisation beyond it. The motion and its forces are only those within the cell. By the forces that set off that motion, the phonons' mean energy is 75 meV, and so the Huang–Rhys factor is 12. That makes the band 0.60 eV wide at half its height in the cold, and 0.64 eV at 300 K. The two states' parabolas cross 1.3 eV up, which is the classical barrier to capture without light. Any error in HSE06's gap passes into these energies. Stiff modes rule the phonons' mean energy, so the Huang–Rhys factor is a lower bound. This isn't the light of a transition within Co's own d or f shells, which wasn't calculated. In our tests in GaN, this method's emission peaks were 0.15 to 0.9 eV too low.", "At a charge of +2 at least one starting structure didn't settle, or rearranged the whole cell, and is left out. Where Co has a partly filled d or f shell, its levels are less sure, since r²SCAN misplaces such a shell.", "With the Fermi level at the valence-band top, the formation energy is 0.93 eV at a charge of +3 and 14.07 eV at −3. By these runs those charges are never stable, and in a larger cell the defect may not keep them.", "O₂ is taken as no richer than at 1000 K and 1 bar, and all else is at 0 K. With the Fermi level less than 1.53 eV above the valence-band top, or less than 3.58 eV below the conduction-band bottom, its energy is below zero, so it would form until it had pushed the Fermi level back. No growth is in equilibrium with so unstable a crystal. Its own atoms' chemical potentials are on average 0.06 eV higher than those that are used, and one element's may be many times that, which would shift the formation energies, but not the levels.", "Only the nearest neighbours are listed, so longer bonds may be left out. HSE06 often makes so wide a gap too narrow, by a few tenths of an eV or, in the widest, by over 2 eV, so levels may lie further from one edge or both than is given, and one just inside the true gap may be missed. The edges' error also passes into the formation energies of charged states, and of those with a shallow or localised carrier."]}, "run_times": {"this_property": ["Our DFT code, HSE06 single point with band energies (15 atoms, 3×3×3 k-mesh, bands at 1 k-point): 12 s on 16 vCPUs (AMD EPYC).", "Our DFT code, r²SCAN single point with band energies (15 atoms, 5×5×5 k-mesh, bands at 4 k-points): 4 s on 4 vCPUs (AMD EPYC).", "Our DFT code, r²SCAN DFPT Γ-point phonons, permittivity and Born charges with their ground state (15 atoms, 4×4×4 k-mesh, further k-points of its own for the field's response): 16 s on 16 vCPUs (AMD EPYC).", "pydefect, finite-size charge corrections, 40 runs: 2 to 4 s each on 4 vCPUs (AMD EPYC), summing to 98 s.", "Its runs, timed or not, include those on the perfect crystal, and any on an element, but not those behind its hull of competing phases."]}}